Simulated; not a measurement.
{"formula": "PCl3", "space_group": "Pnma", "property": "Bader charges", "method": {"name": "r²SCAN+rVV10, with Bader's analysis of the density", "program": "our DFT code", "known_error": "In our tests on over 100 crystals, our DFT code's and VASP's mean charges of an element differed by 0.01 e in the median, and by about 0.3 e at most, in perchlorates, where our DFT code's match a calculation with all the electrons."}, "notes": ["A Bader charge is not an oxidation state: in a salt it's usually smaller, and in an alloy it also counts how the atoms share the space.", "Our own script averages the atoms' charges, and gives any maximum of the density on a bond between two like atoms of a non-metal or metalloid to those atoms.", "The remaining notes are on the crystal's structure and ground state.", "In a crystal of molecules, the gap in r²SCAN+rVV10 was typically 35 to 45% narrower than by G₀W₀ in our tests."], "values": {"mean_charges_e": {"P": 1.62, "Cl": -0.54}, "mean_basin_volumes_Å3": {"P": 16.4, "Cl": 31.2}}, "structure": {"cell": {"a": 7.79, "b": 9.331, "c": 6.063}, "sites": [["P", "4c", 0.0133, 0.25, 0.0744], ["Cl", "4c", 0.1994, 0.25, 0.8329], ["Cl", "8d", 0.096, 0.0805, 0.2646]], "relaxed_in": "r²SCAN+rVV10", "starting_structure": "a calculated one from the Materials Project"}, "ground_state": {"method": "r²SCAN+rVV10", "program": "our DFT code", "energy_above_hull_meV_per_atom": 0, "magnetic_order": "none"}, "run_times": {"this_property": ["Our DFT code, r²SCAN+rVV10 single point with Bader charges (16 atoms, 90 k-points): 11 s on 16 vCPUs (AMD EPYC)."]}}